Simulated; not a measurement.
{"film": "amorphous InGaZnO₄", "defect": "one added H", "method": "Plane-wave PAW DFT in VASP 6.6.1, with the potentials In_d, Ga_d_GW, Zn, O and H, at 450 eV, in a periodic amorphous cell of about 72 metal atoms, made self-consistent at the one k-point (¼, ¼, ¼). Each run begins with a rough one in PBEsol, which in a charged cell gives a BRMIX warning, as it starts from neutral atoms. Every run is a single point at a structure that r²SCAN relaxed in our DFT code, in a cell that a learned potential had quenched. A defect's structure is a minimum from a search about one site. It needn't be the lowest there, nor its charge the stable one. The cell has one defect for about 100 O, and a uniform background cancels any charge. Its O are matched to the perfect film's by the least movement, which also names any vacant site, and a distance from the defect is from the nearest of that site and its H. The O K edge is the absorption of X-rays by one O's 1s electron, in the dipole approximation, as the mean of three polarisations. The cell is made self-consistent, without spin, with a whole 1s electron or half of one taken from that O and from the cell, in the meta-GGA r²SCAN or LAK. With that density held, the empty levels are found at four special k-points. A line's energy is its level, plus the cost in total energy of the whole hole in the same functional, plus one constant for each method, which puts crystalline ZnO's highest peak at 537.6 eV, the median of seven published spectra, which span 1.1 eV. Lines are Gaussians, 1 eV wide at half height, and there are no vibrations or excitations of a second electron. Everything is for 528 to 548 eV. The edge is where the cross-section first reaches 0.25 Mb, the mean energy is weighted by it, and a peak is a maximum that stands out by 3% of the highest. An initial-state shift is the depth of r²SCAN's 1s level with no hole, less the mean in the perfect cell. For that, the levels of the half of the atoms that lie furthest from the defect are aligned with the perfect cell's. The O is the hydroxyl's, or at a vacancy the one within 4 Å whose level the vacancy changes most, up or down. It's compared with the O at the same site of the perfect film. A film's spectrum would be the mean over all its O. The initial-state shifts aren't corrected for the charged defect's periodic images or background. In, Ga and Zn count as bonded to O within 2.65, 2.35 and 2.5 Å, and to H within 2.45, 2.2 and 2.25, and H to O within 1.3.", "film's_making": "The film is modelled by 8 cubic, periodic and stoichiometric cells of 168 atoms, with no surface and no hydrogen of their own. A learned potential cooled each from a melt, at 10 K/ps from 1,900 to 700 K, at no pressure. r²SCAN relaxed the cells to zero pressure, though a cube keeps a shear stress of about 1 GPa, and aged them: it put a vacancy (neutral, and +2) or a proton at each O, or a hydride beside each metal atom, relaxed, undid that and relaxed again, and kept any form that was over 0.04 eV lower with no O–O or metal–metal bond. A wider search can still find lower ones. A sputtered or ALD film isn't made so, and its structure may differ.", "known_errors": "At three sites in r²SCAN with a whole hole, a 3×3×3 mesh in place of the four k-points changed the cross-section by 1% on average, and moved the edge and peaks by at most 0.1 eV, though a faint peak can come or go. No larger cell was tried, and no second code has repeated a spectrum.", "lab_check": "Six measured peaks of crystalline β-Ga₂O₃, In₂O₃ and Mg(OH)₂ were compared with our nearest ones. On the scale that we had fixed beforehand, from the highest peaks of ZnO and MgO, r²SCAN's with a whole hole were 1.0 eV off on average, or 30% of the peaks' spacing, which misses our bar of 15%. That matched different peaks of MgO, so after seeing the spectra we set the scale here on ZnO alone. On it the miss is 0.5 eV (15%) with a whole hole in either functional, which is no fresh test. Half a hole does as well on the oxides, but gives no separate first peak in the hydroxide. The heights weren't checked, and we found no measured spectrum of a film like these or of a defect.", "series": "O K edges: added H atoms in amorphous InGaZnO₄", "cell": {"name": "cell 8, site 126", "atoms_with_no_defect": "In24 Ga24 Zn24 O96", "side_Å": 12.92, "film's_density_g/cm³": 5.84}, "charge": "+1", "hydrogen_is": "a hydroxyl", "atoms_within_4_Å_of_the_defect_or_described_below,_by_their_numbers_in_this_cell,_xyz_in_Å": "H 168: 0.00 0.00 0.00; O 99: 0.09 -0.44 0.86; O 126: 0.53 -0.65 -2.01; Ga 24: 0.03 0.85 2.32; O 137: -2.18 -0.73 -0.95; In 1: -1.38 -2.11 0.63; O 100: 1.96 1.64 -0.53; In 13: 2.03 -1.87 -0.05; Zn 61: -1.21 0.37 -2.46; Ga 37: 1.57 0.91 -2.18; O 151: -0.60 2.44 1.54; O 166: -0.06 1.89 -2.34; O 97: 0.41 -3.05 -0.18; O 167: -2.67 0.71 1.72; Ga 35: -3.24 0.42 -0.02; In 6: 0.73 3.22 0.05; O 119: 1.87 1.20 2.60; O 129: 3.41 -0.60 -0.91; O 124: -0.06 -0.50 3.60; O 76: 2.74 -1.37 1.99; Ga 43: 0.71 -2.06 -3.20; O 134: -3.16 2.21 -0.50; In 22: 3.76 1.04 0.44", "about_this_form": ["A wider search in r²SCAN has since found a lower form at this site and charge."], "O": "atom 99", "is": "a hydroxyl's O", "neighbours_(and_how_many_O_each_metal_has)": "Ga at 1.95 Å (4 O), In at 2.24 Å (6 O), In at 2.57 Å (5 O); H at 0.969 Å", "from_the_defect_Å": 0.97, "in_the_perfect_film": "Ga at 1.83 Å (4 O), In at 2.11 Å (6 O), In at 2.18 Å (5 O)", "moved_from_there_Å": 0.12, "initial-state_shift_in_r²SCAN_eV": 1.24, "of_which_the_change_from_the_perfect_film_eV": 1.73, "absorption_in_the_perfect_film": {"cross-section_in_Mb_at_every_0.5_eV_from_528_eV": {"r²SCAN, whole hole": "0.00 0.00 0.00 0.00 0.00 0.02 0.07 0.21 0.47 0.74 0.90 0.85 0.70 0.52 0.48 0.58 0.66 0.74 0.89 0.94 0.86 0.76 0.72 0.70 0.62 0.54 0.46 0.42 0.40 0.40 0.40 0.39 0.38 0.36 0.37 0.35 0.34 0.33 0.33 0.35 0.34", "r²SCAN, half a hole": "0.00 0.00 0.00 0.01 0.02 0.05 0.13 0.26 0.42 0.64 0.84 0.94 0.78 0.55 0.51 0.59 0.66 0.81 1.00 1.06 0.98 0.91 0.92 0.89 0.80 0.71 0.63 0.59 0.56 0.54 0.49 0.45 0.44 0.44 0.43 0.42 0.41 0.40 0.40 0.40 0.38", "LAK, whole hole": "0.00 0.00 0.00 0.00 0.01 0.03 0.08 0.23 0.48 0.73 0.87 0.81 0.68 0.54 0.52 0.61 0.66 0.74 0.86 0.88 0.80 0.71 0.70 0.69 0.61 0.51 0.44 0.41 0.40 0.40 0.39 0.39 0.37 0.36 0.36 0.35 0.34 0.32 0.32 0.33 0.33"}, "peaks_in_eV_(and_Mb)": {"r²SCAN, whole hole": "533.1 (0.91), 537.4 (0.94)", "r²SCAN, half a hole": "533.5 (0.94), 537.4 (1.06)", "LAK, whole hole": "533.0 (0.87), 537.3 (0.89)"}, "edge_eV": {"r²SCAN, whole hole": 531.59, "r²SCAN, half a hole": 531.47, "LAK, whole hole": 531.55}, "mean_energy_eV": {"r²SCAN, whole hole": 538.55, "r²SCAN, half a hole": 538.83, "LAK, whole hole": 538.51}}, "absorption_with_the_defect": {"cross-section_in_Mb_at_every_0.5_eV_from_528_eV": {"r²SCAN, whole hole": "0.00 0.00 0.00 0.00 0.00 0.00 0.00 0.00 0.00 0.02 0.05 0.15 0.39 0.76 1.16 1.58 1.59 1.04 0.56 0.45 0.66 0.96 1.06 1.03 0.89 0.78 0.68 0.61 0.56 0.46 0.39 0.40 0.45 0.49 0.45 0.39 0.35 0.31 0.31 0.33 0.36", "r²SCAN, half a hole": "0.00 0.00 0.00 0.00 0.00 0.00 0.00 0.00 0.01 0.02 0.07 0.17 0.34 0.55 0.73 0.84 1.02 1.20 0.94 0.62 0.62 0.85 1.17 1.32 1.23 1.11 0.95 0.86 0.73 0.59 0.55 0.58 0.64 0.63 0.56 0.49 0.42 0.38 0.39 0.41 0.43", "LAK, whole hole": "0.00 0.00 0.00 0.00 0.00 0.00 0.00 0.00 0.00 0.02 0.06 0.14 0.37 0.76 1.23 1.67 1.58 0.98 0.55 0.44 0.63 0.92 1.02 1.00 0.87 0.75 0.67 0.60 0.55 0.46 0.38 0.37 0.41 0.45 0.45 0.41 0.37 0.32 0.30 0.32 0.35"}, "peaks_in_eV_(and_Mb)": {"r²SCAN, whole hole": "535.7 (1.67), 539.1 (1.07), 544.5 (0.49)", "r²SCAN, half a hole": "536.5 (1.20), 539.5 (1.32), 544.2 (0.65)", "LAK, whole hole": "535.7 (1.72), 539.1 (1.02), 544.7 (0.46)"}, "edge_eV": {"r²SCAN, whole hole": 533.75, "r²SCAN, half a hole": 533.75, "LAK, whole hole": 533.79}, "mean_energy_eV": {"r²SCAN, whole hole": 539.36, "r²SCAN, half a hole": 540.08, "LAK, whole hole": 539.32}}, "change_from_the_perfect_film_eV": {"edge": {"r²SCAN, whole hole": 2.17, "r²SCAN, half a hole": 2.27, "LAK, whole hole": 2.24}, "mean energy": {"r²SCAN, whole hole": 0.81, "r²SCAN, half a hole": 1.25, "LAK, whole hole": 0.81}}, "run_times": ["r²SCAN ground state, with core levels and field gradients, in VASP, 2 runs (168 to 169 atoms): 492 to 555 s each on 16 vCPUs (AMD EPYC, Intel Xeon).", "r²SCAN single point with a core hole, and its absorption at that density, in VASP, 2 runs (168 to 169 atoms): 2,120 to 2,521 s each on 16 vCPUs (AMD EPYC, Intel Xeon).", "r²SCAN single point with half a core hole, and its absorption at that density, in VASP, 2 runs (168 to 169 atoms): 2,060 to 2,725 s each on 16 vCPUs (AMD EPYC, Intel Xeon).", "LAK single point with a core hole, and its absorption at that density, in VASP, 2 runs (168 to 169 atoms): 1,512 to 2,659 s each on 16 vCPUs (Intel Xeon).", "LAK ground state, with core levels and field gradients, in VASP, 2 runs (168 to 169 atoms): 936 to 1,145 s each on 16 vCPUs (AMD EPYC)."]}